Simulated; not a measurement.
{"formula": "BaMgTe2O7", "space_group": "Ama2", "property": "large polarons", "method": {"name": "r²SCAN, by Fröhlich's model and Feynman's solution of it, from the band masses, the Born charges and the vibrations at Γ", "program": "dft", "known_error": "In our tests on six simple semiconductors and halides, the electrons' coupling lay within 20% of the value that follows from measurements in five (listed by Devreese, arXiv:cond-mat/0004497) and was half of it in CuCl (whose measured phonon we took from memory), and holes, edges of d or f bands and compounds of Pb, Bi or Po weren't tested."}, "notes": ["Spin–orbit coupling is left out. Where an edge is made of the levels of Te, other than s levels, it can change that carrier's mass severalfold, and the other values change with the mass.", "Masses are in electron masses, at the polar phonons' energy from each band edge, and α is the Fröhlich coupling. The model leaves out short-range forces, which can trap a carrier whatever its α.", "Here k is in the reciprocal vectors of the cell that is given.", "The remaining notes are on the crystal's structure and ground state.", "The gap in r²SCAN is typically 20 to 30% too narrow, by our tests."], "values": {"electron_frohlich_coupling": 3.79, "electron_polaron_binding_meV": 204, "electron_polaron_mass_m_e": 3.3, "hole_frohlich_coupling": 5.57, "hole_polaron_binding_meV": null, "hole_polaron_mass_m_e": null, "mean_longitudinal_polar_phonon_meV": 51}, "structure": {"cell": {"a": 5.579, "b": 15.279, "c": 7.324}, "sites": [["Ba", "4b", 0.25, 0.2088, 0], ["Mg", "4b", 0.25, 0.1175, 0.4856], ["Te", "4b", 0.25, 0.4221, 0.7383], ["Te", "4b", 0.25, 0.4263, 0.2553], ["O", "4a", 0, 0, 0.125], ["O", "4b", 0.25, 0.364, 0.4975], ["O", "4b", 0.25, 0.4857, 0.9641], ["O", "8c", 0.0057, 0.1439, 0.6879], ["O", "8c", 0.0061, 0.3444, 0.8089]], "relaxed_in": "r²SCAN", "starting_structure": "a measured one from the Crystallography Open Database"}, "ground_state": {"method": "r²SCAN", "program": "dft", "energy_above_hull_meV_per_atom": 0, "magnetic_order": "none"}, "notes_on_the_results": {"notes": ["ε∞ is 3.76 and ε₀ is 13.8, and 1/ε∞ − 1/ε₀, as a mean over directions, is 0.192. The longitudinal polar modes that screen most lie between 18 and 97 meV. One mean stands for them only roughly.", "Electrons, at a point near k = (0, 0, 0.42): the conductivity mass is 1.1, and α uses ⟨√m⟩² = 1.3. Summed over the polar modes, α is 3.79, and with a mean phonon of 51 meV the length √(ħ/2mω) is 7.5 Å. The polaron is bound by 204 meV, and its mass is 3.3. With the band's anisotropy, the coupling adds to the polaron's mass, to first order, as α = 4.94 would in a round band. By direction and band, the masses run from about 0.50 to 7.7 or more, so one mass stands for them only roughly. The band is no ellipsoid, and by a rough estimate its warping could change the polaron's mass by a tenth to a fifth.", "Holes, at Γ: the conductivity mass is 2.2, and α uses ⟨√m⟩² = 3.0. Summed over the polar modes, α is 5.57, and with a mean phonon of 53 meV the length √(ħ/2mω) is 4.9 Å. The polaron is bound by 324 meV, and its mass is 29. With the band's anisotropy, the coupling adds to the polaron's mass, to first order, as α = 8.38 would in a round band. By direction and band, the masses run from about 0.81 to 21 or more, so one mass stands for them only roughly. The polaron's binding and mass count as no value, since so strongly coupled a carrier may well trap itself and hop, which a large polaron's model doesn't describe. Many carriers would lie further from the edge than the band was followed, so the conductivity mass and the polaron's mass are rough.", "Each band within 0.12 eV of an edge is calculated out to 0.4 Å⁻¹ from it, and interpolated smoothly between the calculated directions. The conductivity mass is from the carriers' mean squared speed in those bands, by Boltzmann's weights. Their kT is set to two fifths of the phonons' energy, so that a parabolic band's current would be carried at that energy.", "For the coupling and the range of masses, a band is taken as a parabola in each direction, which understates α and the polaron's mass where it flattens further out. Where it doesn't reach the phonons' energy, the parabola is fitted where it comes nearest to that, and is rough. In the coupling, a split-off band counts by its Boltzmann factor at 300 K, or is left out if it's over 0.04 eV away and flat in some direction. A polaron's mass is the conductivity mass times the factor that Feynman's whole solution gives for the ellipsoid that best fits its band."]}, "run_times": {"this_property": ["r²SCAN DFPT Γ-point phonons, permittivity and Born charges with their ground state (22 atoms, 48 k-points, further k-points of its own for the field's response): 2.4 min on 16 vCPUs (AMD EPYC).", "r²SCAN single point with band energies, 2 runs (22 atoms, 36 k-points): 23 s (bands at 56 k-points) and 32 s (bands at 106 k-points) on 16 vCPUs (AMD EPYC).", "r²SCAN single point with band energies (22 atoms, 36 k-points, bands at 1 k-point): 20 s on 4 vCPUs (AMD EPYC).", "Together these used 54 vCPU-minutes."]}}